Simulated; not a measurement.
{"formula": "V3RuIr2", "space_group": "P4/mmm", "property": "orbital make-up of the electronic states", "method": {"name": "r²SCAN, with Löwdin's projections of the states", "program": "our DFT code", "known_error": "In our tests on 61 crystals, our DFT code and VASP agreed within 0.05 eV on a centre and 1 point on a share nine times in ten, but another choice of orbitals often changes a share by 10 to 60% of itself, and typically moves a centre by 0.1 eV, or by 0.3 for an early metal's d and 0.7 for a metal's p."}, "notes": ["Our DFT code projects the states on free atoms' orbitals, made orthogonal by Löwdin's method, and our own script averages over energy, so counts and shares are approximate.", "A shell's centre is the mean energy of the middle 80% of its filled states, over all its element's atoms, and its marks are the means around their 10% and 90% points. Its count includes its share of the bonds, so a formally empty shell has one too.", "Energies are from the Fermi level, and states are counted down to −12 eV, or −17 for V 3d. A shell may have gaps between its marks, so its centre is a mean and needn't be a level. Weight in a distant band can pull a mark far out, and the centre too.", "Densities of states are of both spins, and are converged to about 5%, except beside narrow peaks and in dips. Those at the Fermi level are averaged over about 0.1 eV, so beside a steep edge they take in its tail.", "The rest of the states lies in shells that aren't named, such as most elements' outer s, or in no orbital, as between the atoms. Most metals' empty p shells aren't projected on, so their neighbours' counts and shares take in part of that weight.", "These states are calculated without spin–orbit coupling, which would split Ir 5d.", "The remaining notes are on the crystal's structure and ground state.", "r²SCAN can give a metal moments that are too large, or that the real one lacks, and can choose the wrong order."], "values": {"filled_shells": {"V 3d": {"electrons_per_atom": 3.8, "centre_eV": -2.3, "lower_mark_eV": -5.0, "upper_mark_eV": -0.3}, "Ru 4d": {"electrons_per_atom": 7.3, "centre_eV": -3.03, "lower_mark_eV": -4.9, "upper_mark_eV": -1.0}, "Ir 5d": {"electrons_per_atom": 7.9, "centre_eV": -3.63, "lower_mark_eV": -5.6, "upper_mark_eV": -1.3}}, "states_at_the_fermi_level_per_eV_per_atom": 0.86, "mean_states_per_eV_per_atom_in_ranges_from_the_fermi_level": {"−1.5 to 0 eV": 0.92, "−0.3 to 0 eV": 0.91, "0 to 0.3 eV": 0.9, "0 to 1.5 eV": 1.2}, "shares_at_the_fermi_level_percent": {"V 3d": 65, "Ir 5d": 14, "Ru 4d": 11, "the rest": 10}, "states_at_the_fermi_level_per_eV_per_atom_of_its_element": {"V 3d": 1.12, "Ru 4d": 0.56, "Ir 5d": 0.37}}, "structure": {"cell": {"a": 2.789, "c": 10.53}, "sites": [["V", "1a", 0, 0, 0], ["V", "2g", 0, 0, 0.3393], ["Ru", "1d", 0.5, 0.5, 0.5], ["Ir", "2h", 0.5, 0.5, 0.1722]], "relaxed_in": "r²SCAN", "starting_structure": "a calculated one from the Alexandria database"}, "ground_state": {"method": "r²SCAN", "program": "our DFT code", "energy_above_hull_meV_per_atom": 86, "magnetic_order": "antiferromagnetic"}, "notes_on_the_results": {"notes": ["Within 1.5 eV of the Fermi level the density of states, per eV and atom and averaged over about 0.1 eV, is highest (1.50) at +1.00 eV. Within 1.5 eV of the Fermi level it is lowest (0.73) at −1.25 eV."]}, "run_times": {"this_property": ["Our DFT code, r²SCAN single point with density of states (6 atoms, 676 k-points, 3,703-point k-mesh for the density of states, spin-polarised): 40 s on 16 vCPUs (AMD EPYC)."]}}